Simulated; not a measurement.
{"material": "Fddd TiSi₂(010) on I4/mcm CuAl₂(110)", "family": "joints between two conductors", "design": {"substrate": "CuAl2", "film": "TiSi2", "fit": 1}, "method": "One abrupt interface between two stoichiometric slabs in vacuum, at 0 K, with the film strained to the substrate. Indices are on the axes of each space group's standard setting. Each crystal was relaxed beforehand in r²SCAN+rVV10 in VASP. The learned potential PET-MAD ranked its faces and endings, and with D3 chose the arrangement, and but for magnetic metals and some other magnets set the film's thinning and inner displacements and each slab's far face, which DFT holds as they are. r²SCAN+rVV10 in our DFT code (PAW, 480 eV, dipole correction) relaxed up to 6 Å on each side of the interface, and the same atoms of each slab alone, for up to three pairs of endings. The values are those of the pair with the highest work of separation less the cost of its two cuts, which is the potential's less what the bare slabs gain in DFT.", "check_against_measurements": {"summary": "The works were compared with published values for 30 pairs. The 6 pairs of solid elements, whose values rest on estimated surface energies, were 0.27 J/m² off (root mean square), but the 24 of a metal on a carbide, nitride or boride, mostly measured as liquid drops and then raised by 28% (the median by which the solid metals' calculated surface energies exceed their liquids' measured surface tensions), were 1.3 J/m² too high on average, and their differences hardly beat predicting none (1.15 against 1.26 J/m²). The work functions of 41 faces, nearly all of elements, were 0.31 eV off, and 0.11 eV too low on average. Works between other compounds, and the distance, are unchecked. About a fifth of the library was added after this comparison: most of its magnets, ordered alloys and semimetals, every crystal of over 24 atoms, and those with Pr, Nd or a noble gas.", "properties": {"work of separation": {"bar": "missed, with an error in a change of 1.18 J/m², against a bar of 0.45 and 1.44 for predicting no change", "least_change_taken_as_resolved": "1.45 J/m²"}, "contact potential": {"bar": "missed, with an error in a change of 0.41 eV, against a bar of 0.30 and 0.82 for predicting no change", "least_change_taken_as_resolved": "0.45 eV"}}}, "warnings": ["Nothing tests how far the two crystals would react in time, or whether this interface could be grown. Other faces, endings or oxygen contents can give very different values."], "substrate": {"formula": "CuAl2", "space_group": "I4/mcm", "lattice_lengths_A": [5.99, 5.99, 4.791], "face": "(110)", "cells_in_the_ending": 1, "outer_planes_before_relaxing": "Al, Cu₂ at 0.8 Å, Al at 1.5 Å, Al₂ at 2.9 Å", "on_the_relaxed_bare_face": "each element's outermost atom lies at a depth of 0.0 Å for Al and 0.5 Å for Cu", "bare_work_function_eV": 4.46}, "film": {"formula": "TiSi2", "space_group": "Fddd", "lattice_lengths_A": [4.777, 8.226, 8.508], "face": "(010)", "cells_in_the_ending": 1, "outer_planes_before_relaxing": "Si, Ti at 0.7 Å, Si at 1.4 Å, Si at 2.1 Å", "on_the_relaxed_bare_face": "each element's outermost atom lies at a depth of 0.0 Å for Si and 0.6 Å for Ti", "note": "The lattice lengths are the unstrained crystal's, and the bare levels the strained film's.", "bare_work_function_eV": 4.6}, "fit": "1 cell of TiSi₂(010) on 1 of CuAl₂(110), with [100] along [001], in 20.3 Å² and 36 atoms; the film is strained by +0.3% and −0.4% in the plane and +0.2% along its normal", "values": {"work_of_separation_J_per_m2": 2.69, "shortest_distance_across_A": 2.2, "contact_potential_eV": 0.14}, "standard_errors": {"contact_potential_eV": 0.03, "shortest_distance_across_A": 0.13}, "definitions": {"work_of_separation_J_per_m2": "The energy to part the interface into two relaxed slabs, with the film still strained.", "shortest_distance_across_A": "The shortest distance between an atom of the substrate and one of the film.", "contact_potential_eV": "The film's work function less the substrate's, on the bare faces that join.", "standard_errors": "Rough allowances for tied endings, a field in a slab, charge in r²SCAN's bands or a semimetal's gap on the k-mesh. They aren't statistical, and leave out the method's own error."}, "search": ["the learned potential PET-MAD, with D3's dispersion, relaxed 32 placings of 2 pairs of endings, and has a work of separation of 2.98 J/m² for this one", "CuAl₂ ends, before relaxing and in one cell of its face, in Al, Cu₂ at 0.8 Å, Al at 1.5 Å, Al₂ at 2.9 Å", "TiSi₂ ends, before relaxing and in one cell of its face, in Si, Ti at 0.7 Å, Si at 1.4 Å, Si at 2.1 Å"], "other_endings": ["in the same DFT with CuAl₂ ending in Al₂, Al at 1.3 Å, Cu₂ at 2.1 Å, Al at 2.9 Å, which ranks 0.01 J/m² behind: contact potential +0.09 eV and work of separation 2.68 J/m², with a bare work function of 4.51 eV for CuAl₂ and Si–Al nearest across (its joined cell's furthest atom, of Al, moved 0.47 Å)", "another pair of endings ties with the first, in this ranking or in the potential's alone, so its values could have come first"], "bonding": "shortest distance across 2.20 Å (Si–Cu, the film's atom first); contacts within 1.17 times their covalent radii and 0.7 Å of both atoms' shortest: Si–Cu 14.8 per nm² at 2.20–2.68 Å, Si–Al 4.9 per nm² at 2.71 Å, Ti–Al 14.8 per nm² at 2.78–2.95 Å, Ti–Cu 9.9 per nm² at 2.97–3.00 Å", "structure": {"cell_A": [[4.791, 0.0, 0.0], [2.396, 4.236, 0.0], [0.0, 0.0, 38.4]], "symbols": "Al Al Al Cu Cu Al Al Al Al Cu Cu Al Al Al Al Cu Cu Al Si Ti Si Si Ti Si Si Ti Si Si Ti Si Si Ti Si Si Ti Si", "substrate_atoms": 18, "positions_from_the_learned_potential_A": [[4.79, 3.5, 7.42], [4.78, 0.75, 7.42], [2.39, 2.12, 8.67], [3.59, 0.0, 9.56], [1.19, 0.01, 9.55], [4.79, 2.12, 10.26], [2.39, 3.47, 11.65], [2.39, 0.78, 11.65], [4.79, 2.12, 12.98], [3.59, 4.23, 13.76], [3.59, 0.0, 13.75], [2.39, 2.13, 14.5], [4.76, 3.49, 15.85], [4.84, 0.8, 15.83], [2.48, 1.99, 17.15], [6.13, 4.09, 17.74], [1.31, 0.02, 18.35], [4.79, 2.07, 18.64], [1.65, 1.78, 30.98], [3.55, 0.1, 30.38], [4.65, 2.3, 29.53], [1.14, 0.15, 29.18], [2.33, 2.27, 28.38], [3.52, 0.14, 27.62], [4.72, 2.26, 27.03], [1.13, 0.15, 26.34], [2.33, 2.26, 25.63], [3.53, 0.15, 25.0], [4.72, 2.27, 24.27], [1.13, 0.15, 23.56], [2.33, 2.26, 22.98], [3.52, 0.14, 22.33], [4.7, 2.27, 21.41], [1.08, 0.18, 21.01], [2.33, 2.28, 20.1], [3.35, 0.08, 19.9]], "relaxed_positions_A": [[4.79, 3.5, 7.42], [4.78, 0.75, 7.42], [2.39, 2.12, 8.67], [3.59, 0.0, 9.56], [1.19, 0.01, 9.55], [4.79, 2.12, 10.26], [2.39, 3.47, 11.65], [2.39, 0.78, 11.65], [4.79, 2.12, 12.98], [3.6, 4.23, 13.74], [3.59, 0.01, 13.74], [2.4, 2.12, 14.47], [4.77, 3.48, 15.84], [4.84, 0.8, 15.82], [2.45, 2.06, 17.12], [6.09, 4.16, 17.75], [1.28, 0.02, 18.35], [4.79, 2.08, 18.6], [1.66, 1.75, 31.05], [3.57, 0.07, 30.45], [4.67, 2.26, 29.6], [1.15, 0.11, 29.24], [2.35, 2.24, 28.44], [3.53, 0.11, 27.69], [4.74, 2.23, 27.1], [1.15, 0.11, 26.4], [2.34, 2.23, 25.69], [3.54, 0.11, 25.07], [4.74, 2.24, 24.29], [1.15, 0.12, 23.61], [2.34, 2.24, 23.01], [3.54, 0.12, 22.37], [4.73, 2.24, 21.41], [1.09, 0.12, 21.01], [2.36, 2.22, 20.07], [3.36, -0.0, 19.92]], "largest_force_eV_per_A": 0.023}, "run_times": ["structure search with the learned potential PET-MAD and D3 (36 atoms): 99 s on 16 vCPUs (AMD EPYC).", "r²SCAN+rVV10 relaxation of a slab in our DFT code, 5 runs (18 to 36 atoms): 25 to 45 s each on 16 vCPUs (AMD EPYC, Intel Xeon).", "r²SCAN+rVV10 single point of a slab in our DFT code, 5 runs (18 to 36 atoms): 10 to 46 s each on 16 vCPUs (AMD EPYC)."]}